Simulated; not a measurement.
{"step": "Ru(EtCp)2* → Ru(cyclo[C(CH2CH2)CHCHCHCH])(EtCp)* + H*", "abbreviations": {"EtCp": "ethylcyclopentadienyl, C7H9"}, "face": "Ru(10-11)", "about": "Part of a network of reactions for the thermal atomic layer deposition of Ru on itself. The slab was cut from the crystal at rev-vdW-DF2's lattice (a = 2.711, c = 4.276 Å), and is 6.5 Å thick, with its lowest 50% of atoms held. In rev-vdW-DF2 its surface energy is 10% above that of the lowest face that was tried, (0001). In rev-vdW-DF2's tests of this slab with Cl, CO and an adatom, a finer k-mesh than the energies' moved an energy of adsorption by up to 0.02 eV (1.0%), a wider cell (where the site was the same) by 0.008 eV (0.4%), and more held layers by 0.09 eV (4.8%), where the percentages are of those energies' mean size.", "method": "Plane-wave PAW DFT in our DFT code. rev-vdW-DF2 made the structures and vibrations, from starts that learned potentials proposed, and r²SCAN+rVV10, optB88-vdW and RPBE are single points on those structures. optB88-vdW is close kin to rev-vdW-DF2, so their agreement shows little, and RPBE has no dispersion, so it binds large fragments too weakly. A star marks what is adsorbed. Each fragment is alone in its cell on a clean face, where a film that grows is crowded and rough. Energies are electronic, with no zero-point energy unless they say so. The slab is Ru96, with its lowest 48 atoms held, in a cell of 1.59 nm² by 25 Å, with a dipole correction. Its k-mesh is 2×2 shifted for structures and 2×2 shifted for energies, which are extrapolated from a Gaussian smearing of 0.2 eV. Each energy had a search for lower electronic states. rev-vdW-DF2's also tested for a magnet, and the other methods have spin only where it found one. Wavenumbers are with the slab held still, so by the reduced mass the stretch of a bond to one of its atoms is too low, by up to about half where that atom is much the lighter. Reactants and products are each at their lowest found, and apart, from runs that aren't among those timed here. For a metal complex that any cycle doses, a whole silane, H2, O2, O3 and N2O, that is only among the forms in which it lands from the gas. Free molecules and solids were relaxed in rev-vdW-DF2 too, in cells and meshes of their own, and each method has one cutoff for them and the slab. Atoms count as bonded within 1.22 times the sum of their covalent radii plus 0.1 Å, and hollows of different stacking aren't told apart.", "search": "The learned potential PET-MAD began 18 scans and 40 guesses with the bonds half made, and refined the lowest, which it also tried at 24 other places. Another learned potential climbed from 32 copies of the lowest tops. DFT tried 4 of the lowest paths, and a lower one may exist. Moves between sites and conformers are taken to be faster than the step. One calculator jumped between all these structures, which is the likely cause of any warning on its trajectory's energy.", "known_errors": ["Against 15 barriers of small molecules on Ru, Rh, Ir and NiAl, derived from measurements (three are those of functionals that match molecular beams, one of them RPBE), the mean absolute error was 0.41 eV (46% of the mean size) in rev-vdW-DF2, 0.50 (55%) in r²SCAN+rVV10, 0.35 (39%) in optB88-vdW and 0.16 (18%) in RPBE. On average rev-vdW-DF2 put the 7 from the gas 0.56 eV (77%) too low, the 5 splittings on the surface 0.29 eV (31%) too low and the 3 recombinations 0.28 eV (22%) too high. In rev-vdW-DF2, 29 differences between them of over 0.2 eV (0.87 on average) were 58% off, and 86% had the right sign. So rev-vdW-DF2 missed our pass mark (0.2 eV and 25%, with differences under 50% off and 85% right in sign). RPBE met it. Trends between faces are barely tested. No measured case had a halogen, a precursor or a large ligand, or was on Mo or a silicide.", "In all 26 whole reactions that were checked against tabulated enthalpies (of metal halides, carbonyls and RuO₄), all four methods put the way from the gaseous precursor to the film too far uphill, by a mean 1.6 to 1.9 eV a molecule (47% to 57% of the mean size). Their spread doesn't show this error, and how it's shared among the steps is unknown.", "A random 162 steps were searched again on PET-MAD alone, about three times as hard and from another seed. In rev-vdW-DF2 its top was over 0.1 eV lower (about 14% of a typical barrier) in 24, and that much higher in 11. Only 10 of the lower ones were converged saddles that lead to the products, and those were at most 0.5 eV lower.", "As a test of the program alone, VASP made r²SCAN+rVV10 single points on the same structures for 1099 steps of smaller fragments without spin. Its barriers differed from our DFT code's by a mean 0.004 eV (0.6% of their mean size), and by at most 0.03."], "outcome": "The top is a saddle that was converged on DFT's forces, with a negative curvature along its mode. DFT relaxations from its two sides gave the structures before and after it. Those could stop at 0.05 eV/Å, so either may be a shelf and no true minimum.", "top_above_the_reactants_eV": {"rev-vdW-DF2": 0.77, "r²SCAN+rVV10": 0.77, "optB88-vdW": 0.86, "RPBE": 1.11, "range": "0.34 eV, 39% of their mean size (0.09 eV without RPBE)"}, "top_above_the_free_molecule_eV": {"rev-vdW-DF2": -0.89, "r²SCAN+rVV10": -1.29, "optB88-vdW": -0.74, "RPBE": 1.68, "range": "2.97 eV, 258% of their mean size (0.55 eV without RPBE)", "signs": "differ, but only by RPBE's"}, "reaction_energy_eV": {"rev-vdW-DF2": -2.55, "r²SCAN+rVV10": -2.75, "optB88-vdW": -2.35, "RPBE": -1.51, "range": "1.24 eV, 54% of their mean size (0.40 eV without RPBE)", "signs": "agree"}, "rates": {"about": "By transition-state theory, at kT/h over the highest in free energy of the top and the two sides, with no tunnelling, diffusion or count of equivalent paths. Where two fragments meet, a constant is per site, and is to be multiplied by both coverages. The adsorbate's atoms vibrate harmonically on a rigid slab, with imaginary modes and those under 50 cm⁻¹ raised to that, which understates the entropy of what is loosely bound.", "°C": [200, 300, 400], "forward": {"rev-vdW-DF2_zero_point_change_to_the_top_eV": -0.17, "rev-vdW-DF2_prefactor_over_the_top_at_300_°C_per_s": "9.7e+11", "log10_rate_constant_per_s": {"rev-vdW-DF2": [5.6, 6.7, 7.5], "r²SCAN+rVV10": [5.5, 6.7, 7.5], "optB88-vdW": [4.6, 5.9, 6.9], "RPBE": [2.0, 3.7, 5.0], "range": [3.6, 3.0, 2.5], "range_without_RPBE": [1.0, 0.8, 0.6]}}, "backward": {"rev-vdW-DF2_zero_point_change_to_the_top_eV": 0.0, "rev-vdW-DF2_prefactor_over_the_top_at_300_°C_per_s": "1.3e+13", "log10_rate_constant_per_s": {"rev-vdW-DF2": [-22.3, -16.1, -11.7], "r²SCAN+rVV10": [-24.5, -17.9, -13.3], "optB88-vdW": [-21.2, -15.2, -10.9], "RPBE": [-14.8, -9.9, -6.5], "range": [9.7, 8.0, 6.8], "range_without_RPBE": [3.3, 2.7, 2.4]}}, "from_the_gas": {"about": "Of an ideal gas that is trapped at every collision, and then either leaves or takes this step, on 15 sites a nm².", "collisions_per_site_and_s_at_10_Pa": [4800.0, 4300.0, 4000.0], "log10_chance_per_collision": {"rev-vdW-DF2": [0.0, 0.0, 0.0], "r²SCAN+rVV10": [0.0, 0.0, 0.0], "optB88-vdW": [0.0, 0.0, 0.0], "RPBE": [-21.4, -18.7, -16.7], "range": [21.4, 18.7, 16.7], "range_without_RPBE": [0.0, 0.0, 0.0]}}}, "in_rev-vdW-DF2": {"apart": {"Ru(EtCp)2*": "C to 1 Ru (×2); C to 2 Ru (×2)", "Ru(cyclo[C(CH2CH2)CHCHCHCH])(EtCp)*": "Ru to 4 Ru; C to 1 Ru (×5); H to 1 Ru; C to 2 Ru", "H*": "H to 3 Ru"}, "along_the_path": {"before": {"eV_against_the_top_on_the_structures_mesh": -0.58, "parting_C2–H4_Å": 1.11, "bonded": "C to 2 Ru (×2); H to 1 Ru; C to 1 Ru"}, "top": {"eV_against_the_top_on_the_structures_mesh": 0.0, "parting_C2–H4_Å": 1.53, "bonded": "C to 1 Ru (×3); H to 1 Ru (×2); C to 2 Ru (×2)"}, "after": {"eV_against_the_top_on_the_structures_mesh": -0.6, "parting_C2–H4_Å": 2.71, "bonded": "C to 1 Ru (×3); H to 2 Ru; C to 2 Ru (×2); H to 1 Ru"}}, "at_the_top": {"bonds_to_the_slab_Å": {"C2–Ru(s)": [2.3], "H4–Ru(s)": [1.71], "C9–Ru(s)": [2.37], "C10–Ru(s)": [2.22, 2.37], "C12–Ru(s)": [2.28, 2.33], "H13–Ru(s)": [1.98], "C14–Ru(s)": [2.36]}, "own_bonds_Å": {"C2–C6": 1.52, "Ru1–C9": 2.25, "C6–C9": 1.52, "Ru1–C10": 2.22, "C9–C10": 1.52, "Ru1–C12": 2.23, "C10–C12": 1.5, "C12–H13": 1.15, "Ru1–C14": 2.22, "C12–C14": 1.5, "Ru1–C16": 2.17, "C9–C16": 1.45, "C14–C16": 1.44, "C18–C22": 1.53, "Ru1–C25": 2.21, "C22–C25": 1.5, "Ru1–C26": 2.18, "C25–C26": 1.44, "Ru1–C28": 2.17, "C26–C28": 1.44, "Ru1–C30": 2.17, "C28–C30": 1.43, "Ru1–C32": 2.18, "C25–C32": 1.44, "C30–C32": 1.44}, "bader_charge_e": -0.34, "bader_charges_e": {"Ru1": 0.64, "C2": -0.16, "C6": 0.08, "C9": -0.16, "C10": -0.29, "C12": -0.27, "C14": -0.19, "C16": -0.1, "C18": 0.02, "C22": 0.06, "C25": -0.08, "C26": -0.11, "C28": -0.1, "C30": -0.1, "C32": -0.11}, "work_function_eV": {"clean": 5.2, "with_it": 3.96}, "d_band_centre_of_the_bonded_atoms_when_clean_eV": -1.37, "largest_move_of_a_slab_atom_Å": 0.11, "wavenumbers_cm-1": "866i 30 42 45 67 91 104 107 132 160 176 207 225 235 250 272 335 345 352 363 376 403 410 437 457 466 507 517 565 575 590 608 691 730 755 757 779 796 809 815 821 847 850 857 872 890 900 910 968 968 990 1004 1011 1029 1040 1043 1057 1058 1091 1112 1132 1161 1188 1190 1212 1224 1238 1279 1294 1316 1341 1351 1356 1363 1375 1387 1405 1407 1438 1443 1451 1695 2439 2520 2815 2866 2901 2916 2924 2927 2980 2991 2994 3116 3117 3130 3132 3138 3149", "structure_Å": "Ru1 0.00 0.00 3.73; C2 1.46 3.65 2.37; H3 2.26 3.10 2.90; H4 2.25 3.05 1.20; H5 1.61 4.71 2.60; C6 0.10 3.16 2.85; H7 -0.67 3.88 2.52; H8 0.10 3.17 3.96; C9 -0.35 1.78 2.40; C10 0.38 0.68 1.65; H11 1.51 0.55 1.73; C12 -0.52 -0.52 1.63; H13 -0.08 -1.57 1.73; C14 -1.76 -0.14 2.39; H15 -2.54 -0.83 2.70; C16 -1.59 1.20 2.88; H17 -2.36 1.76 3.41; C18 1.19 -3.85 3.57; H19 1.74 -4.57 2.95; H20 0.26 -3.60 3.03; H21 0.91 -4.34 4.51; C22 2.04 -2.60 3.81; H23 2.39 -2.19 2.84; H24 2.97 -2.89 4.34; C25 1.36 -1.52 4.59; C26 1.88 -0.20 4.82; H27 2.83 0.17 4.44; C28 0.94 0.54 5.61; H29 1.06 1.57 5.96; C30 -0.18 -0.31 5.88; H31 -1.06 -0.06 6.46; C32 0.07 -1.57 5.24; H33 -0.59 -2.43 5.25; Ru(s) 1.39 4.05 0.11; Ru(s) -0.40 2.00 0.04; Ru(s) 1.70 0.28 -0.27; Ru(s) -0.05 -1.82 -0.24; Ru(s) -2.13 -0.12 0.06"}}, "notes": ["Ru(EtCp)2* is taken as it lands from the gas, with no full bond from its Ru to the slab. A form with one may be much lower, and may be the one in which it lands on another face.", "Whatever has over nine atoms other than H is in a wider cell than the rest. Each energy is taken against its own cell's clean slab.", "In RPBE the reactant lies above the free molecule at this structure, so that method's rates here mean little."], "doubts": ["Some of these results are doubtful; see the notes after them."], "notes_on_the_results": {"doubts": ["Ru(cyclo[C(CH2CH2)CHCHCHCH])(EtCp)* has a ring that lies on the slab, and holds its Ru by only one carbon, so it's well on the way to splitting."]}, "run_times": ["a search for a fragment's poses with the learned potential PET-MAD (129 atoms): 1,584 s on 16 vCPUs (AMD EPYC).", "a search for a step's saddles with the learned potential PET-MAD (129 atoms): 1,381 s on 16 vCPUs (Intel Xeon).", "rev-vdW-DF2 search for a saddle and its ends in our DFT code, with the learned potential PET-MAD choosing the steps, 2 runs (129 atoms): 2,171 to 2,256 s each on 16 vCPUs (AMD EPYC, Intel Xeon).", "rev-vdW-DF2 relaxation of a slab in our DFT code (96 atoms): 107 s on 16 vCPUs (Intel Xeon).", "rev-vdW-DF2 single point on a slab in our DFT code, with a search for lower electronic states, 3 runs (96 to 129 atoms): 45 to 524 s each on 16 vCPUs (AMD EPYC, Intel Xeon).", "r²SCAN+rVV10 single point on a slab in our DFT code, with a search for lower electronic states, 2 runs (96 to 129 atoms): 409 to 422 s each on 16 vCPUs (Intel Xeon).", "optB88-vdW single point on a slab in our DFT code, with a search for lower electronic states, 2 runs (96 to 129 atoms): 58 to 104 s each on 16 vCPUs (AMD EPYC, Intel Xeon).", "RPBE single point on a slab in our DFT code, with a search for lower electronic states, 2 runs (96 to 129 atoms): 39 to 239 s each on 16 vCPUs (AMD EPYC, Intel Xeon).", "searches for saddles and their ends with a learned potential, and not DFT (129 atoms): 31 s on one shared H100.", "rev-vdW-DF2 force constants of an adsorbate by finite differences in our DFT code, 6 runs (129 atoms): 1,014 to 3,970 s each on 16 vCPUs (AMD EPYC, Intel Xeon)."]}